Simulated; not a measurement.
{"material": "amorphous Ta₀.₆Si₀.₄O₂.₃ on monolayer MoTe₂", "family": "amorphous insulators on monolayer channels", "design": {"channel": "MoTe2", "host": "Ta", "guest": "Si", "share": 0.4, "nitrogen": 0}, "what": "one periodic stack of amorphous Ta₀.₆Si₀.₄O₂.₃ and monolayer MoTe₂, with two interfaces", "formula": "Mo12Ta26H8O103Si17Te24", "method": "A stack is periodic, with one perfect trigonal prismatic sheet of 12 formula units between the two faces of a film of the insulator. The film was melted and quenched alone by the learned potential PET-MAD, with every mass set to 25 u, and four hydrogens on each face, which extra anions balance (two H₂O in an oxide). Restraints kept it within 21 Å, the anions apart, and each hydrogen on an anion near its face. That potential, with D3's dispersion, laid the sheet on the film and set the stack's height. Then r²SCAN+rVV10 relaxed its atoms for up to about eight steps at Γ, and r²SCAN at one other k-point lined up the sheet and the film's middle by the potentials at their atoms. The insulator's edges are medians over 6 cells of the glass alone, which PET-MAD quenched and r²SCAN relaxed. They are from PBE0 with 1/ε∞ of exact exchange, in one snapshot of PET-MAD's zero-point and 300 K vibrations. The sheet is cut from the 2H crystal, as r²SCAN+rVV10 relaxes that. Its edges are the free sheet's in HSE06, each moved as spin–orbit coupling moves r²SCAN's. The code is our DFT code, but for the crystal, the spin–orbit shifts and the glass's ε∞, which are VASP's.", "check_against_measurements": {"summary": "This method failed its check, against 20 barriers for holes by photoemission on MoS₂ and WS₂ of one or more layers. A change of insulator was 1.31 eV off (root mean square), where 0.5 was allowed and predicting no change gives 1.28. The values were 1.0 eV off, and the worst, one each of TiO₂ and ZnO, 2.5 eV. Three changes of channel on silica were 0.95 eV off, against 0.57. Six conduction edges by internal photoemission were from 0.4 eV too low to 1.4 eV too high. These figures are from before hydrogen was tethered to the anions in the melt. The channel's gap, which the barrier for electrons subtracts, is unchecked, as are the density, the permittivity and the bonds.", "properties": {}}, "caveats": ["The barriers rest on the dipoles of the film's faces, which the potential and the assumed amount of hydrogen set, and the standard errors leave that out. The potential feels no long-range field, and nothing keeps a film unpolarised. So a stack's barriers are for the film's middle, between faces whose own can differ by 2 eV. An insulator that is grown on a sheet may meet it quite differently, and its screening of the sheet's gap isn't included.", "A stack has a gap if r²SCAN gives it over 0.3 eV at its one k-point. The others are averaged in, and the mean is unsound if they are the majority.", "By our own rule, a cell is partly crystallised if its cations' strongest Bragg peak is over half a perfect crystal's. Glassy ones have 0.15 to 0.4 of it, and some lie between.", "The hybrid's gaps of these glasses can miss those of real films by about 2 eV either way. Silica's is 9.9 eV against a measured 8.9 (Afanas'ev and Stesmans, 2000).", "The quick quench leaves defects in some films, such as molecules of water, or silicon with under four anions."], "this_stack": {"electron_barrier_ev": 0.017, "hole_barrier_ev": 4.981, "r2scan_gap_at_one_k_point_ev": 0.674}, "mean_of_all_stacks": {"electron_barrier_ev": 0.659, "hole_barrier_ev": 4.347, "percent_with_a_gap": 93.75}, "partly_crystallised": false, "strongest_bragg_peak_of_the_cations": 0.153, "closest_pair_across_without_hydrogen": {"atoms": "Te–O", "angstrom": 3.07}, "hydrogens_on_no_anion": 0, "oxygens_with_two_or_more_hydrogens": 1, "silicons_with_under_four_anions": 0, "quench_ps": 13.8, "structure_from_learned_potential": {"lattice_angstrom": [[12.271, 0.0, 0.0], [-6.135, 10.627, 0.0], [0.0, 0.0, 28.177]], "sites_fractional": [["Mo", 0.1786, 0.6886, 0.0625], ["Te", 0.8454, 0.3551, 0.999], ["Te", 0.8491, 0.3576, 0.1263], ["Mo", 0.3472, 0.0233, 0.0626], ["Te", 0.0124, 0.6888, 0.9982], ["Te", 0.0125, 0.6896, 0.126], ["Mo", 0.1797, 0.1895, 0.0609], ["Te", 0.8445, 0.8546, 0.9984], ["Te", 0.8452, 0.855, 0.126], ["Mo", 0.3457, 0.5223, 0.0622], ["Te", 0.0113, 0.1873, 0.9976], ["Te", 0.0134, 0.1886, 0.1253], ["Mo", 0.513, 0.8566, 0.0625], ["Te", 0.1798, 0.5228, 0.9982], ["Te", 0.1795, 0.5217, 0.1261], ["Mo", 0.5125, 0.3556, 0.0622], ["Te", 0.1794, 0.0207, 0.9982], ["Te", 0.18, 0.0241, 0.1245], ["Mo", 0.679, 0.6888, 0.0622], ["Te", 0.3469, 0.3566, 0.9978], ["Te", 0.3452, 0.355, 0.1254], ["Mo", 0.8454, 0.0217, 0.0622], ["Te", 0.5127, 0.69, 0.9986], ["Te", 0.5131, 0.6894, 0.1256], ["Mo", 0.6797, 0.1908, 0.0637], ["Te", 0.3454, 0.8564, 0.9994], ["Te", 0.3457, 0.8553, 0.1262], ["Mo", 0.8465, 0.5231, 0.0623], ["Te", 0.5135, 0.1889, 0.9989], ["Te", 0.5125, 0.1902, 0.1271], ["Mo", 0.0117, 0.8551, 0.062], ["Te", 0.6796, 0.5223, 0.9984], ["Te", 0.6791, 0.5219, 0.1262], ["Mo", 0.0135, 0.3557, 0.0618], ["Te", 0.6792, 0.0256, 0.9999], ["Te", 0.6796, 0.0223, 0.1266], ["O", 0.002, 0.5559, 0.5509], ["O", 0.954, 0.7209, 0.5164], ["Ta", 0.6343, 0.7916, 0.7512], ["Ta", 0.9735, 0.2597, 0.4674], ["O", 0.7631, 0.7351, 0.4465], ["O", 0.5383, 0.2558, 0.3222], ["O", 0.355, 0.7503, 0.8035], ["O", 0.3531, 0.2888, 0.7127], ["Si", 0.6522, 0.6874, 0.4839], ["O", 0.9616, 0.2277, 0.5949], ["Si", 0.8591, 0.0983, 0.5688], ["Ta", 0.3359, 0.5614, 0.8079], ["O", 0.916, 0.436, 0.7347], ["O", 0.6773, 0.9572, 0.7304], ["Ta", 0.766, 0.2554, 0.3731], ["O", 0.0078, 0.6956, 0.7335], ["O", 0.3435, 0.5736, 0.5187], ["O", 0.4611, 0.1662, 0.6708], ["O", 0.1062, 0.3713, 0.6643], ["O", 0.438, 0.3947, 0.2921], ["O", 0.1712, 0.5757, 0.6128], ["O", 0.5858, 0.6557, 0.2816], ["O", 0.8954, 0.9383, 0.8891], ["Si", 0.2729, 0.9973, 0.3379], ["O", 0.1864, 0.6794, 0.7031], ["Ta", 0.8729, 0.7356, 0.3969], ["O", 0.4831, 0.2416, 0.8216], ["Ta", 0.5195, 0.1113, 0.8057], ["Ta", 0.9775, 0.5781, 0.4845], ["O", 0.5607, 0.3093, 0.5005], ["O", 0.1372, 0.0438, 0.8827], ["O", 0.217, 0.4015, 0.5826], ["O", 0.4732, 0.042, 0.7448], ["O", 0.8578, 0.2173, 0.4172], ["O", 0.5145, 0.3491, 0.4082], ["O", 0.5794, 0.1348, 0.2503], ["Ta", 0.1255, 0.7933, 0.6847], ["Si", 0.7153, 0.6678, 0.3006], ["Ta", 0.7386, 0.3954, 0.7423], ["O", 0.481, 0.6406, 0.7685], ["O", 0.7257, 0.5456, 0.2866], ["O", 0.5583, 0.3674, 0.7466], ["O", 0.1979, 0.0805, 0.4434], ["O", 0.1434, 0.3589, 0.4921], ["O", 0.3822, 0.8114, 0.895], ["O", 0.7271, 0.0421, 0.5967], ["Si", 0.5016, 0.6164, 0.6562], ["O", 0.3418, 0.3962, 0.378], ["O", 0.3464, 0.4081, 0.8076], ["Si", 0.5479, 0.2666, 0.4448], ["O", 0.734, 0.7557, 0.5336], ["O", 0.539, 0.5142, 0.6731], ["O", 0.8842, 0.2402, 0.3267], ["O", 0.5574, 0.7402, 0.4731], ["O", 0.3757, 0.5373, 0.2165], ["O", 0.9569, 0.4179, 0.4706], ["O", 0.8344, 0.793, 0.2775], ["Si", 0.2132, 0.4768, 0.629], ["O", 0.2494, 0.1318, 0.793], ["Si", 0.6989, 0.675, 0.5852], ["O", 0.956, 0.7265, 0.3411], ["O", 0.7763, 0.771, 0.7515], ["O", 0.3359, 0.6125, 0.429], ["O", 0.1574, 0.9179, 0.3036], ["O", 0.903, 0.9941, 0.5728], ["O", 0.3518, 0.6078, 0.3242], ["O", 0.6408, 0.8498, 0.8131], ["O", 0.0456, 0.9194, 0.2242], ["Ta", 0.9952, 0.8044, 0.2766], ["Si", 0.408, 0.6809, 0.4786], ["O", 0.6875, 0.386, 0.6781], ["O", 0.8051, 0.9288, 0.6617], ["O", 0.9653, 0.656, 0.2489], ["O", 0.6825, 0.2492, 0.7786], ["Si", 0.2863, 0.0174, 0.4405], ["O", 0.1929, 0.507, 0.7662], ["Si", 0.4446, 0.0345, 0.6882], ["O", 0.1092, 0.4132, 0.3677], ["O", 0.8549, 0.7259, 0.8432], ["O", 0.3488, 0.9978, 0.8255], ["O", 0.4785, 0.3348, 0.6039], ["O", 0.5784, 0.0286, 0.8459], ["O", 0.7259, 0.6821, 0.3582], ["O", 0.6747, 0.5368, 0.573], ["Ta", 0.3852, 0.2893, 0.7795], ["Si", 0.1134, 0.6499, 0.5863], ["O", 0.0359, 0.8905, 0.6824], ["O", 0.0632, 0.9314, 0.5875], ["Ta", 0.7134, 0.0206, 0.667], ["O", 0.5514, 0.0108, 0.6633], ["O", 0.0662, 0.7126, 0.6263], ["O", 0.7921, 0.5466, 0.7743], ["O", 0.0558, 0.8825, 0.7891], ["O", 0.0098, 0.2571, 0.2443], ["O", 0.5706, 0.6656, 0.6038], ["O", 0.2955, 0.9267, 0.681], ["O", 0.228, 0.5644, 0.861], ["Si", 0.0477, 0.0306, 0.4413], ["O", 0.4323, 0.1238, 0.4412], ["Ta", 0.848, 0.4909, 0.281], ["O", 0.6741, 0.2734, 0.4251], ["O", 0.3972, 0.0115, 0.3125], ["O", 0.256, 0.9398, 0.3908], ["Ta", 0.9617, 0.9522, 0.6401], ["Ta", 0.0348, 0.3551, 0.3008], ["Ta", 0.5456, 0.8605, 0.8652], ["Si", 0.5373, 0.1277, 0.3043], ["Ta", 0.079, 0.5671, 0.7506], ["Ta", 0.2432, 0.7266, 0.852], ["O", 0.8984, 0.6146, 0.4314], ["O", 0.7729, 0.3704, 0.2394], ["Ta", 0.522, 0.4052, 0.5426], ["Ta", 0.8893, 0.7284, 0.7831], ["O", 0.9814, 0.9157, 0.4023], ["O", 0.2924, 0.1416, 0.3449], ["O", 0.6501, 0.89, 0.9124], ["O", 0.2603, 0.9245, 0.4849], ["Ta", 0.507, 0.3413, 0.6752], ["Ta", 0.4124, 0.5327, 0.2757], ["O", 0.571, 0.5406, 0.4942], ["Si", 0.257, 0.7975, 0.5008], ["O", 0.0255, 0.1497, 0.4371], ["Ta", 0.4281, 0.3058, 0.3485], ["O", 0.3501, 0.551, 0.6526], ["O", 0.8376, 0.7662, 0.6076], ["O", 0.0129, 0.4854, 0.2843], ["O", 0.8688, 0.1498, 0.5138], ["Ta", 0.1822, 0.9717, 0.8335], ["O", 0.8129, 0.4098, 0.3438], ["O", 0.1613, 0.8238, 0.8676], ["Ta", 0.2814, 0.5052, 0.3769], ["O", 0.5606, 0.7432, 0.6869], ["O", 0.8605, 0.1783, 0.6784], ["Si", 0.2628, 0.4221, 0.5285], ["Ta", 0.9386, 0.8512, 0.5423], ["O", 0.9881, 0.9614, 0.491], ["O", 0.3546, 0.3625, 0.5247], ["O", 0.086, 0.6319, 0.8098], ["Si", 0.9969, 0.2305, 0.6506], ["O", 0.145, 0.6818, 0.4692], ["O", 0.2215, 0.7669, 0.5558], ["O", 0.2155, 0.3828, 0.2885], ["O", 0.6318, 0.1171, 0.3429], ["O", 0.4699, 0.6579, 0.8629], ["O", 0.0417, 0.1255, 0.6569], ["O", 0.3851, 0.7976, 0.4884], ["H", 0.9276, 0.1907, 0.235], ["H", 0.2025, 0.3179, 0.2658], ["H", 0.1274, 0.9925, 0.2202], ["H", 0.6498, 0.2173, 0.2407], ["H", 0.817, 0.9366, 0.8959], ["H", 0.4287, 0.6253, 0.8929], ["H", 0.8715, 0.8562, 0.8749], ["H", 0.0475, 0.0193, 0.8882]]}, "structure_after_r2scan": {"lattice_angstrom": [[12.271, 0.0, 0.0], [-6.135, 10.627, 0.0], [0.0, 0.0, 28.177]], "sites_fractional": [["Mo", 0.1982, 0.7207, 0.0629], ["Te", 0.8638, 0.3866, 0.9987], ["Te", 0.8671, 0.3884, 0.1267], ["Mo", 0.367, 0.0545, 0.0639], ["Te", 0.0316, 0.7198, 0.9984], ["Te", 0.0312, 0.7199, 0.1263], ["Mo", 0.1981, 0.2205, 0.0617], ["Te", 0.8634, 0.8849, 0.9986], ["Te", 0.8631, 0.886, 0.1259], ["Mo", 0.3635, 0.552, 0.0634], ["Te", 0.0308, 0.2195, 0.9978], ["Te", 0.0309, 0.2194, 0.125], ["Mo", 0.5313, 0.8871, 0.0632], ["Te", 0.1987, 0.5545, 0.9989], ["Te", 0.1965, 0.5525, 0.1267], ["Mo", 0.5312, 0.3861, 0.0628], ["Te", 0.2, 0.0526, 0.9993], ["Te", 0.1978, 0.0547, 0.1253], ["Mo", 0.6968, 0.7187, 0.0625], ["Te", 0.3654, 0.3874, 0.9985], ["Te", 0.3634, 0.3845, 0.1262], ["Mo", 0.8639, 0.0527, 0.0619], ["Te", 0.5286, 0.7182, 0.9997], ["Te", 0.5312, 0.7196, 0.1267], ["Mo", 0.6986, 0.2222, 0.0637], ["Te", 0.3654, 0.8891, 0.9999], ["Te", 0.3648, 0.8862, 0.1275], ["Mo", 0.865, 0.5535, 0.0626], ["Te", 0.5317, 0.2198, 0.9993], ["Te", 0.5325, 0.222, 0.1277], ["Mo", 0.0304, 0.8855, 0.0625], ["Te", 0.6976, 0.5525, 0.9986], ["Te", 0.698, 0.5532, 0.1267], ["Mo", 0.0311, 0.3868, 0.062], ["Te", 0.697, 0.0562, 0.9996], ["Te", 0.6994, 0.0542, 0.1268], ["O", 0.9943, 0.5448, 0.5518], ["O", 0.9529, 0.7128, 0.5173], ["Ta", 0.6278, 0.7855, 0.751], ["Ta", 0.9712, 0.249, 0.4666], ["O", 0.764, 0.7352, 0.448], ["O", 0.5372, 0.2443, 0.322], ["O", 0.3414, 0.7418, 0.801], ["O", 0.3495, 0.2862, 0.7116], ["Si", 0.6524, 0.687, 0.4849], ["O", 0.9589, 0.2204, 0.5951], ["Si", 0.8571, 0.0908, 0.5688], ["Ta", 0.3287, 0.5544, 0.8073], ["O", 0.9093, 0.4258, 0.7338], ["O", 0.6698, 0.951, 0.7292], ["Ta", 0.7591, 0.2425, 0.3739], ["O", 0.0013, 0.6849, 0.7334], ["O", 0.3382, 0.5695, 0.5197], ["O", 0.4546, 0.1599, 0.6693], ["O", 0.1026, 0.3632, 0.6645], ["O", 0.4342, 0.3811, 0.2891], ["O", 0.1649, 0.5663, 0.6133], ["O", 0.5779, 0.6438, 0.2871], ["O", 0.8911, 0.9466, 0.8758], ["Si", 0.2688, 0.989, 0.3384], ["O", 0.1825, 0.6733, 0.7041], ["Ta", 0.87, 0.7246, 0.3978], ["O", 0.4765, 0.2363, 0.8207], ["Ta", 0.5125, 0.1056, 0.8048], ["Ta", 0.9708, 0.5652, 0.4854], ["O", 0.5619, 0.3071, 0.5004], ["O", 0.1286, 0.0356, 0.8789], ["O", 0.2124, 0.3941, 0.5823], ["O", 0.4678, 0.0361, 0.7435], ["O", 0.8511, 0.2049, 0.4188], ["O", 0.509, 0.3356, 0.4076], ["O", 0.5774, 0.1203, 0.2506], ["Ta", 0.1219, 0.7849, 0.6852], ["Si", 0.7091, 0.6573, 0.304], ["Ta", 0.7335, 0.3888, 0.7418], ["O", 0.4724, 0.6369, 0.7664], ["O", 0.7169, 0.5328, 0.2912], ["O", 0.5525, 0.3604, 0.7458], ["O", 0.1964, 0.0745, 0.4428], ["O", 0.1424, 0.3514, 0.4913], ["O", 0.3761, 0.8061, 0.8932], ["O", 0.7244, 0.0352, 0.596], ["Si", 0.4982, 0.6108, 0.6557], ["O", 0.35, 0.3976, 0.3749], ["O", 0.3425, 0.4038, 0.808], ["Si", 0.5439, 0.2572, 0.4454], ["O", 0.734, 0.752, 0.5349], ["O", 0.5372, 0.5103, 0.6731], ["O", 0.8809, 0.2328, 0.3291], ["O", 0.5567, 0.7403, 0.4769], ["O", 0.3771, 0.5403, 0.2191], ["O", 0.9547, 0.4074, 0.4713], ["O", 0.8287, 0.7821, 0.2808], ["Si", 0.209, 0.4688, 0.629], ["O", 0.2444, 0.1266, 0.79], ["Si", 0.6971, 0.6683, 0.5859], ["O", 0.9456, 0.7071, 0.3421], ["O", 0.7694, 0.763, 0.7517], ["O", 0.3413, 0.6094, 0.4299], ["O", 0.1454, 0.9052, 0.3089], ["O", 0.902, 0.9875, 0.5733], ["O", 0.34, 0.5962, 0.3247], ["O", 0.634, 0.8462, 0.8116], ["O", 0.0449, 0.901, 0.2242], ["Ta", 0.9897, 0.7953, 0.2763], ["Si", 0.4061, 0.6776, 0.4799], ["O", 0.6823, 0.3792, 0.6775], ["O", 0.8017, 0.9233, 0.6616], ["O", 0.956, 0.6434, 0.2508], ["O", 0.6764, 0.2429, 0.7776], ["Si", 0.2831, 0.0095, 0.4417], ["O", 0.1865, 0.497, 0.7651], ["Si", 0.4396, 0.0288, 0.6871], ["O", 0.1087, 0.3989, 0.3704], ["O", 0.8573, 0.7213, 0.8424], ["O", 0.3422, 0.9922, 0.8233], ["O", 0.4756, 0.3325, 0.6032], ["O", 0.573, 0.0254, 0.8447], ["O", 0.7202, 0.6729, 0.3618], ["O", 0.6759, 0.5318, 0.5727], ["Ta", 0.3795, 0.2844, 0.779], ["Si", 0.1056, 0.6396, 0.5871], ["O", 0.0285, 0.8802, 0.6829], ["O", 0.0598, 0.9226, 0.5882], ["Ta", 0.7079, 0.0132, 0.6665], ["O", 0.5466, 0.0062, 0.6618], ["O", 0.0597, 0.7029, 0.6271], ["O", 0.7858, 0.539, 0.7741], ["O", 0.0515, 0.8785, 0.7843], ["O", 0.0024, 0.2623, 0.2441], ["O", 0.5658, 0.6558, 0.6027], ["O", 0.2912, 0.9197, 0.6793], ["O", 0.2236, 0.5571, 0.8595], ["Si", 0.0456, 0.0205, 0.441], ["O", 0.4286, 0.1139, 0.4461], ["Ta", 0.8442, 0.4841, 0.286], ["O", 0.6681, 0.2588, 0.4269], ["O", 0.3908, 0.0007, 0.3119], ["O", 0.2594, 0.9348, 0.3918], ["Ta", 0.9579, 0.9444, 0.6407], ["Ta", 0.0309, 0.3485, 0.3029], ["Ta", 0.5424, 0.8586, 0.8652], ["Si", 0.5332, 0.1145, 0.3041], ["Ta", 0.0713, 0.5566, 0.7509], ["Ta", 0.2372, 0.7199, 0.8515], ["O", 0.8892, 0.6013, 0.4337], ["O", 0.7719, 0.3581, 0.2468], ["Ta", 0.5213, 0.4021, 0.5421], ["Ta", 0.8851, 0.7217, 0.7819], ["O", 0.981, 0.9053, 0.4024], ["O", 0.2912, 0.1344, 0.3445], ["O", 0.6496, 0.8934, 0.911], ["O", 0.2479, 0.9125, 0.4855], ["Ta", 0.5026, 0.3356, 0.675], ["Ta", 0.4051, 0.5213, 0.2774], ["O", 0.5704, 0.5397, 0.4948], ["Si", 0.2482, 0.7871, 0.5011], ["O", 0.0209, 0.1379, 0.4361], ["Ta", 0.4283, 0.2978, 0.3461], ["O", 0.3466, 0.5452, 0.6518], ["O", 0.8348, 0.7594, 0.6088], ["O", 0.0117, 0.4831, 0.2927], ["O", 0.8679, 0.1408, 0.5136], ["Ta", 0.174, 0.9642, 0.8307], ["O", 0.807, 0.4009, 0.3492], ["O", 0.1515, 0.8147, 0.8631], ["Ta", 0.2808, 0.4987, 0.3785], ["O", 0.5589, 0.74, 0.6849], ["O", 0.8566, 0.1696, 0.6785], ["Si", 0.26, 0.4172, 0.5283], ["Ta", 0.937, 0.8431, 0.5425], ["O", 0.99, 0.9548, 0.4916], ["O", 0.3544, 0.361, 0.5242], ["O", 0.0737, 0.614, 0.8104], ["Si", 0.993, 0.2223, 0.6509], ["O", 0.1377, 0.6698, 0.4696], ["O", 0.2138, 0.7556, 0.5561], ["O", 0.2084, 0.3695, 0.288], ["O", 0.6261, 0.1034, 0.3434], ["O", 0.4669, 0.6566, 0.8605], ["O", 0.0391, 0.1182, 0.6571], ["O", 0.3785, 0.7918, 0.4886], ["H", 0.9262, 0.2128, 0.2262], ["H", 0.1913, 0.3146, 0.2608], ["H", 0.1054, 0.9727, 0.2054], ["H", 0.6498, 0.2021, 0.2415], ["H", 0.8238, 0.9486, 0.8932], ["H", 0.4338, 0.6224, 0.8917], ["H", 0.866, 0.8578, 0.8727], ["H", 0.0387, 0.0137, 0.8849]]}, "definitions": "The barrier for holes is the channel's valence edge less the insulator's, and that for electrons is the insulator's conduction edge less the channel's. By our own rule, the glass's valence edge passes over one filled level for every 20 anions, which in oxides usually puts it 0.2 to 0.7 eV under the highest, and with nitrogen can put it further. Its conduction edge passes over up to as many empty levels that are spread over fewer than ten atoms.", "run_times": ["r²SCAN and HSE06 on the channel in our DFT code, 2 runs (3 to 12 atoms): 17 to 235 s each on 16 vCPUs (AMD EPYC, Intel Xeon).", "melt, quench and vibrations of the glass with PET-MAD, 6 runs (99 atoms): 1,942 to 2,043 s each on 4 vCPUs (AMD EPYC).", "r²SCAN relaxation of the glass in our DFT code, 6 runs (99 atoms): 217 to 488 s each on 16 vCPUs (AMD EPYC, Intel Xeon).", "levels of the glass in our DFT code, once with HSE06 and twice with dielectric-dependent PBE0, 6 runs (99 atoms): 219 to 528 s each on 16 vCPUs (AMD EPYC, Intel Xeon).", "melt and quench of the film with PET-MAD, 16 runs (154 atoms): 1,973 to 4,379 s each on 4 vCPUs (AMD EPYC).", "relaxation of the sheet on the film with PET-MAD and D3, 16 runs (190 atoms): 399 to 1,083 s each on 4 vCPUs (AMD EPYC).", "r²SCAN+rVV10 relaxation of the stack in our DFT code, 16 runs (190 atoms): 108 to 1,097 s each on 16 vCPUs (AMD EPYC, Intel Xeon)."]}